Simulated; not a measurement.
{"formula": "ScTi6Ge4", "space_group": "R-3m", "property": "relaxed structure and formation energy", "method": {"name": "r²SCAN", "program": "dft", "known_error": "On alloys and other crystals with few anions or none in our tests, it missed measured formation enthalpies by 0.05 eV per atom and volumes by 1.5% on average. Its competing phases and elements may have used any of our builds. Put on one zero, their energies agreed within 0.13 meV per atom in nine of ten, but about one magnetic run in fifty ended in another state."}, "notes": ["A learned potential took the relaxation's first steps, and DFT finished it. No distortion of lower symmetry was looked for, except any that an order of spins or orbitals brings, so the crystal may be unstable against one.", "The hull is built from a list of measured and predicted phases of these elements, in the same method. Most of those were relaxed by a learned potential and then loosely by DFT, which in a few left the potential's cell as it was.", "In our tests the cohesive energies of 22 transition metals missed by 0.4 eV per atom on average, and a compound carries its elements' errors in proportion.", "The states at the Fermi level are averaged over about 0.1 eV.", "A label such as Ge1 counts that element's sites, in the structure's order.", "The formation energy is relative to hcp Sc (ferromagnetic in r²SCAN, unlike the real metal; the moments lower that metal by about 40 meV per Sc atom), ω-Ti (lower in r²SCAN than its usual form) and diamond Ge.", "Our list of phases has no other structure of this formula, so none was compared.", "r²SCAN can give a metal moments that are too large, or that the real one lacks, and can choose the wrong order."], "caution": "Some of these results are doubtful; see the notes after them.", "structure": {"cell": {"a": 5.546, "c": 20.984}, "sites": [["Sc", "3a", 0, 0, 0], ["Ti", "18h", 0.1649, 0.8351, 0.4361], ["Ge", "6c", 0, 0, 0.1267], ["Ge", "6c", 0, 0, 0.3328]], "relaxed_in": "r²SCAN", "before_relaxation": {"source": "a calculated one from the Open Quantum Materials Database", "space_group": "R-3m", "cell": {"a": 5.49, "c": 21.136}, "sites": [["Sc", "3a", 0, 0, 0], ["Ti", "18h", 0.1664, 0.8336, 0.4381], ["Ge", "6c", 0, 0, 0.1245], ["Ge", "6c", 0, 0, 0.333]]}}, "values": {"formation_energy_eV_per_atom": -0.642, "energy_above_hull_meV_per_atom": 122, "cohesive_energy_eV_per_atom": 4.97, "band_gap_eV": 0.0, "states_at_fermi_level_per_eV_per_atom": 0.72, "unenhanced_sommerfeld_coefficient_mJ_per_K2_per_mol_of_atoms": 1.71, "density_g_per_cm3": 5.55, "volume_Å3_per_atom": 16.94, "magnetic_order": "ferromagnetic", "kind_of_order_is_decided_in_this_method": false, "net_moment_μB_per_formula_unit": 5.92, "dimensions_of_bonding": 3, "is_polar": false, "nearest_neighbours_Å": {"Sc–Ge": 2.66, "Ti–Ge": 2.68}, "neighbours": {"Sc": "8 Ge (2 at 2.66 and 6 at 3.20 Å, the nearest two 180° apart) and 12 Ti at 3.51 Å", "Ti": "5 Ge at 2.68 to 2.82 Å, 6 Ti (2 at 2.74, 2 at 2.80 and 2 at 3.12 Å) and 2 Sc at 3.51 Å", "Ge1": "1 Sc at 2.66 Å and 9 Ti (3 at 2.72 and 6 at 2.82 Å)", "Ge2": "6 Ti (3 at 2.68 and 3 at 2.69 Å), 3 Sc at 3.20 Å and 3 Ge at 3.20 Å"}, "lowest_mixture_of_other_formulas": [{"formula": "Ti5Ge3", "space_group": "P6_3/mcm", "share_of_atoms": 0.727, "formation_energy_eV_per_atom": -0.75, "structure_is_from": "the Materials Project"}, {"formula": "ScTiGe", "space_group": "P4/nmm", "share_of_atoms": 0.273, "formation_energy_eV_per_atom": -0.8, "structure_is_by_analogy": true}], "energy_above_that_mixture_meV_per_atom": 122}, "notes_on_the_results": {"notes": ["The magnetic order is undecided, since the lowest states are too close to rank with confidence."]}, "run_times": {"relaxation_and_ground_state": ["The learned potential PET-MAD, first guess at the structure, which DFT may not use (11 atoms): 11 s on 4 vCPUs (AMD EPYC).", "r²SCAN single point, 5 runs (11 atoms): from 10 s (196 k-points, light settings) to 28 s (196 k-points, spin-polarised, light settings) on 4 vCPUs (Intel Xeon), summing to 1.7 min.", "r²SCAN single point, 12 runs (spin-polarised): from 13 s (11 atoms, 196 k-points, light settings) to 2.5 min (22 atoms, 392 k-points) on 16 vCPUs (Intel Xeon), summing to 10 min.", "r²SCAN relaxation, 3 runs (spin-polarised): from 23 s (11 atoms, 245 k-points, 9 steps) to 1.9 min (22 atoms, 120 k-points, 7 steps) on 16 vCPUs (Intel Xeon), summing to 3.5 min.", "r²SCAN single point with band energies (11 atoms, 784 k-points, bands at 154 k-points, spin-polarised): 27 s on 16 vCPUs (Intel Xeon).", "Together these used 3.8 vCPU-hours."]}}